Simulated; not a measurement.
{"material": "amorphous Sb₃₄Ge₁₅Se₅₁", "family": "selector and phase-change alloys", "design": {"base": "Se", "second": "Sb", "second_percent": 34, "third": "Ge", "third_percent": 15, "fourth": null, "fourth_percent": 0}, "nominal_atomic_percent": {"Ge": 15.0, "Sb": 34.0, "Se": 51.0}, "method": "One cell of this glass, which learned potentials quenched from the melt and DFT then relaxed. One cell's values scatter about the glass's. The melts were cooled under a load, which was chosen to bring six trial glasses near their measured densities. So fast a quench leaves more disorder than a real glass has, and the composition may really crystallise or unmix. VASP then calculated the cells in r²SCAN+rVV10 at one k-point, without spin. A cell counts as relaxed if no force is over 0.15 eV/Å. A learned potential proposes how the ions follow a strain or a field, and directions in which it slides are pinned. That can leave one cell's modulus a fifth too high. The moduli are Voigt's averages, an upper bound. Neighbours are counted within 0.4 Å of the sum of their covalent radii but not across four-membered rings, and their means are over the atoms. The mean bond length averages each kind of bond's median. The formation energy is from the elements' crystals and molecules, whose runs had their own cutoff and k-meshes, with no correction. The electrons' responses are plain r²SCAN's. The spectrum is of independent electrons on a finer mesh, with the empty bands raised by HSE06's shift. Tauc's line is fitted where α is 100,000 to 400,000 per cm. The index is at 1550 nm, from that spectrum alone. The index leaves out the defects' absorption, below the Tauc gap or under 0.25 eV in r²SCAN. A nearly gapless cell's index can be a fifth from the others'.", "check_against_measurements": {"summary": "Against measurements on chalcogenide films and glasses, this method's mean error, and its root-mean-square error in a change, were: density 3% low and 4% (32 cases, and 1 with no value); Young's modulus 14% low and 20% (32 cases); index 7% high and 11% (18 cases); dielectric constant κ 4% high and 24% (8 cases, and 2 with no value); Tauc gap 22% low and 29% (27 cases). Over amorphous materials of all sorts, they were 1% high and 2% for 50 bond lengths, and 1% high and 13% for 53 coordination numbers. Between like materials the Tauc gap did no better than predicting no change. There were too few cases to judge dielectric constant κ. No formation energy or thermal conductivity was compared.", "properties": {"density": {"bar": "met", "least_change_taken_as_resolved": "10%"}, "Young's modulus": {"bar": "missed, with an error in a change of 20%, against a bar of 13% and 44% for predicting no change", "least_change_taken_as_resolved": "22%"}, "refractive index": {"bar": "missed, with an error in a change of 11%, against a bar of 3.5% and 22% for predicting no change", "least_change_taken_as_resolved": "13%"}, "mean bond length": {"bar": "missed, with an error in a change of 2.7% among films, against a bar of 2% and 22% for predicting no change", "least_change_taken_as_resolved": "4%"}, "mean coordination number": {"bar": "missed, with an error in a change of 13% (15% among films), against a bar of 10% and 69% for predicting no change", "least_change_taken_as_resolved": "17%"}}, "failed": {"Tauc gap, between like materials": "an error in a change of 29%, against a bar of 9% and 24% for predicting no change"}}, "atoms_in_the_cell": {"Ge": 15, "Sb": 34, "Se": 51}, "density_g_per_cm3": 5.189, "youngs_modulus_gpa": 22.011, "mean_coordination": 2.8, "mean_bond_length_angstrom": 2.626, "formation_energy_ev_per_atom": -0.133, "bulk_modulus_gpa": 17.877, "shear_modulus_gpa": 8.5, "failures": [], "structure_from_the_learned_potential": {"cubic_cell_side_angstrom": 14.292, "positions_angstrom": {"Ge": [[11.13, 11.515, 10.838], [2.826, 5.186, 3.304], [13.896, 3.839, 4.212], [10.195, 8.889, 1.694], [1.665, 6.739, 5.975], [9.578, 4.676, 10.191], [0.292, 14.053, 13.291], [6.688, 6.361, 5.264], [3.959, 7.934, 1.663], [3.784, 11.73, 1.371], [7.956, 12.457, 11.336], [4.482, 1.09, 11.661], [1.142, 9.86, 13.671], [8.237, 8.215, 4.691], [14.251, 9.156, 7.721]], "Sb": [[7.79, 1.798, 13.575], [12.476, 1.755, 10.935], [11.46, 5.806, 13.402], [6.152, 4.97, 11.123], [4.259, 8.061, 8.211], [2.626, 7.366, 11.758], [7.784, 10.845, 4.208], [5.382, 13.927, 5.153], [8.722, 1.032, 3.417], [1.345, 1.222, 4.319], [11.023, 10.264, 6.106], [12.195, 9.765, 12.574], [10.362, 0.697, 9.263], [1.202, 0.831, 7.688], [10.724, 1.739, 6.564], [0.05, 10.928, 1.615], [2.333, 11.555, 6.161], [12.226, 12.859, 8.726], [5.584, 1.034, 0.996], [0.153, 7.522, 3.937], [9.86, 12.499, 0.474], [9.16, 7.279, 10.515], [8.711, 6.8, 13.362], [13.3, 3.945, 9.21], [3.732, 4.595, 9.432], [1.46, 3.263, 0.119], [11.663, 5.428, 2.157], [5.829, 9.555, 13.217], [6.334, 10.085, 7.828], [12.945, 0.53, 3.015], [6.778, 3.115, 2.652], [6.587, 2.995, 6.835], [4.937, 12.021, 9.514], [12.038, 7.373, 10.899]], "Se": [[8.954, 10.581, 10.221], [3.399, 8.335, 5.829], [11.706, 2.789, 3.497], [2.616, 9.935, 2.667], [0.031, 14.035, 9.851], [7.731, 3.236, 9.787], [12.3, 7.929, 1.232], [2.785, 2.726, 2.389], [5.973, 9.426, 1.477], [2.478, 4.553, 5.692], [13.674, 1.729, 0.362], [0.222, 10.529, 11.601], [3.989, 2.049, 9.407], [5.306, 3.171, 12.839], [9.878, 0.791, 0.937], [3.173, 13.47, 3.831], [2.007, 4.885, 11.381], [8.204, 4.503, 5.373], [3.377, 10.796, 13.205], [2.151, 1.426, 12.616], [12.435, 12.421, 0.178], [10.038, 13.401, 12.174], [4.877, 2.209, 4.932], [5.224, 6.072, 3.339], [6.94, 13.724, 9.625], [10.989, 4.615, 8.254], [9.936, 7.926, 6.305], [8.873, 7.153, 2.612], [10.569, 10.729, 3.118], [0.54, 6.887, 8.08], [6.823, 13.62, 2.668], [14.066, 9.729, 5.394], [6.072, 6.247, 7.556], [8.003, 0.857, 6.397], [1.071, 7.485, 13.832], [12.054, 9.378, 8.612], [6.618, 12.305, 13.241], [10.628, 3.578, 12.069], [1.594, 10.623, 8.585], [8.813, 11.68, 6.433], [13.488, 2.487, 7.032], [5.395, 10.75, 5.482], [8.402, 3.906, 0.648], [11.519, 13.912, 5.254], [12.583, 5.925, 4.919], [0.275, 13.26, 6.102], [4.75, 6.902, 13.147], [14.241, 5.07, 1.972], [9.275, 9.406, 13.828], [3.746, 13.37, 7.611], [1.464, 13.058, 1.118]]}}, "structure_relaxed_by_dft": {"cubic_cell_side_angstrom": 14.362, "positions_angstrom": {"Ge": [[11.435, 11.725, 10.999], [2.673, 5.074, 2.993], [13.894, 3.985, 4.449], [10.199, 8.954, 1.76], [1.788, 6.923, 5.651], [9.611, 4.741, 10.263], [13.919, 13.9, 13.638], [6.48, 6.381, 5.261], [4.468, 8.0, 1.594], [4.577, 11.384, 1.698], [8.212, 12.597, 11.483], [4.362, 1.01, 11.893], [1.523, 9.87, 13.733], [8.102, 8.225, 4.828], [0.037, 9.255, 7.51]], "Sb": [[7.746, 1.742, 13.648], [12.589, 1.898, 10.927], [11.564, 5.894, 13.552], [6.051, 4.892, 11.122], [4.067, 8.061, 8.219], [1.953, 7.377, 11.187], [7.906, 10.949, 4.614], [5.177, 14.05, 5.144], [8.673, 0.967, 3.482], [1.272, 1.09, 4.382], [11.02, 9.641, 6.187], [12.447, 9.902, 12.742], [10.498, 0.722, 9.312], [1.543, 0.764, 7.765], [10.786, 1.851, 6.636], [0.552, 10.834, 1.663], [2.365, 11.696, 6.067], [12.441, 13.02, 8.744], [5.571, 0.918, 1.031], [0.165, 7.691, 3.663], [9.898, 12.627, 0.565], [9.284, 7.369, 10.619], [8.8, 6.916, 13.466], [13.317, 4.039, 9.086], [3.684, 4.434, 9.416], [1.335, 3.083, 14.336], [11.733, 5.485, 2.325], [5.823, 10.032, 12.422], [6.314, 9.88, 8.356], [12.813, 0.61, 3.144], [6.757, 3.083, 2.642], [6.453, 2.913, 6.817], [4.991, 11.728, 10.13], [12.169, 7.439, 11.123]], "Se": [[9.282, 10.744, 10.408], [3.573, 8.48, 5.695], [11.646, 2.922, 3.691], [2.843, 9.873, 2.736], [0.161, 14.202, 9.916], [7.749, 3.312, 9.821], [12.296, 7.965, 1.201], [2.675, 2.633, 2.265], [6.27, 9.583, 1.889], [2.412, 4.643, 5.428], [13.492, 1.819, 0.494], [0.426, 10.684, 11.786], [3.937, 1.889, 9.545], [5.232, 3.151, 12.917], [9.859, 0.853, 0.981], [3.017, 13.602, 3.604], [1.999, 4.772, 11.386], [8.011, 4.495, 5.386], [3.683, 11.122, 13.558], [2.059, 1.095, 12.862], [12.473, 12.499, 0.865], [10.31, 13.563, 12.329], [4.716, 2.228, 4.894], [5.103, 6.112, 3.256], [6.864, 13.576, 9.822], [10.949, 4.722, 8.274], [9.466, 7.613, 6.675], [8.969, 7.183, 2.772], [10.488, 10.819, 3.128], [0.515, 6.929, 7.687], [6.839, 13.584, 2.628], [14.202, 9.927, 5.231], [5.92, 6.236, 7.575], [7.856, 0.8, 6.408], [1.451, 7.492, 13.738], [12.238, 9.468, 8.554], [6.954, 12.377, 13.451], [10.733, 3.651, 12.091], [1.693, 10.638, 8.478], [9.263, 11.442, 6.801], [13.449, 2.479, 6.983], [5.644, 10.959, 6.104], [8.265, 3.903, 0.605], [11.564, 14.04, 5.398], [12.572, 6.26, 4.848], [0.299, 13.386, 6.146], [4.536, 7.685, 11.434], [14.346, 5.21, 2.049], [9.359, 9.442, 13.934], [3.705, 13.505, 7.541], [1.454, 13.098, 0.761]]}}, "run_times": ["melt and quench on a learned NEP in LAMMPS, and an anneal on PET-MAD-S 1.6, 6 runs (100 atoms): 1,089 to 1,345 s each on 4 vCPUs (AMD EPYC).", "r²SCAN+rVV10 relaxation in VASP, 6 runs (100 atoms): 317 to 2,112 s each on 16 vCPUs (AMD EPYC, Intel Xeon).", "r²SCAN response to a field in VASP, with no result: 9,699 s on 16 vCPUs (AMD EPYC).", "r²SCAN+rVV10 elastic constants in VASP, 6 runs (100 atoms): 649 to 1,193 s each on 16 vCPUs (AMD EPYC, Intel Xeon).", "HSE06 levels in VASP, 4 runs (100 atoms): 200 to 274 s each on 16 vCPUs (AMD EPYC).", "r²SCAN optical spectrum in VASP, 4 runs (100 atoms): 324 to 557 s each on 16 vCPUs (AMD EPYC, Intel Xeon).", "r²SCAN response to a field in VASP, 3 runs (100 atoms): 1,813 to 4,313 s each on 16 vCPUs (AMD EPYC).", "r²SCAN+rVV10 force constants in VASP, 3 runs (100 atoms): 376 to 806 s each on 16 vCPUs (AMD EPYC, Intel Xeon)."]}